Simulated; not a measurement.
{"formula": "Nb5Se4", "space_group": "I4/m", "property": "phonon-limited electrical resistivity", "method": {"name": "An attempt at harmonic phonons and their coupling to the electrons by linear response in r²SCAN, without spin–orbit coupling", "program": "dft", "known_error": "In our tests, several metals that have been made had an imaginary phonon in PBEsol, and of the 48 that didn't, three had one in r²SCAN."}, "values": {"resistivity_300K_microohm_cm": null}, "structure": {"cell": {"a": 9.942, "c": 3.45}, "sites": [["Nb", "2a", 0, 0, 0], ["Nb", "8h", 0.3048, 0.3737, 0], ["Se", "8h", 0.0589, 0.2809, 0]], "relaxed_in": "r²SCAN", "starting_structure": "a calculated one from the Materials Project"}, "ground_state": {"method": "r²SCAN", "program": "dft", "energy_above_hull_meV_per_atom": 12, "magnetic_order": "none"}, "notes_on_the_results": {"notes": ["No value is given. In r²SCAN it has an imaginary harmonic phonon, of 3.6i meV at q = (0.5, 0, 0.5) in the reciprocal axes of the cell that is given. The crystal may distort, or be held by its atoms' own motion, or the functional may be wrong. A mode this small can also come from too few k-points. In that phonon, Nb has 62% of the atoms' mean square displacement and Se 38%. That displacement is 62% along c and 38% in the plane of a and b. Of the mean square motion between Nb and its nearest neighbours (Se and Nb), 17% is along the bonds and the rest across them. The run stops at the first phonon past about 2.5i meV, so any that it hadn't reached may be more strongly imaginary."]}, "run_times": {"this_property": ["r²SCAN single point, 2 runs (9 atoms): 5 s (81 k-points) and 16 s (625 k-points) on 4 vCPUs (AMD EPYC).", "r²SCAN relaxation (9 atoms, 324 k-points, 2 steps): 6 s on 16 vCPUs (AMD EPYC).", "r²SCAN DFPT electron–phonon coupling with its ground state, Boltzmann resistivity and Eliashberg equations, stopped early after an imaginary phonon (9 atoms, 192 k-points, 24-point q-mesh): 3.6 h on 60 vCPUs (Intel Xeon).", "Together these used 216 vCPU-hours."]}}